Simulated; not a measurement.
{"formula": "SnAs4Se7", "space_group": "P-3m1", "property": "Seebeck coefficient against doping and temperature", "of": {"carriers": "electrons"}, "method": {"name": "Boltzmann equation at a constant relaxation time, on r²SCAN's bands with spin–orbit coupling and without rVV10", "program": "The DFT code and BoltzTraP2 26.3.1", "known_error": "In our tests on 18 doped crystals with gaps under 1 eV in r²SCAN, it missed 76 measured coefficients by 24 μV/K in the median, and nine in ten by under 100. Our checks add no k-points between the lines that a note describes, so a value can occasionally be off by several times what they show, above all where many bands cross near an edge, as in a supercell."}, "notes": ["The undoped values hang on the gap, and the coefficient above all on the assumption that electrons and holes have the same relaxation time. At 300 K they hold only for a perfect crystal, since a real one's defects can outnumber so few carriers.", "Each mass is that of one parabolic band with as many electrons and the same conductivity or Seebeck coefficient. Those are of the electrons alone, and count the undoped crystal's own among them.", "While one sign of carrier conducts, the coefficient depends on how the relaxation time changes with energy, and not on its length. The second set of values has scattering in proportion to the density of states, which in doped crystals missed measurements by more, nearly always falling short, and sometimes had the wrong sign.", "Doping only moves the Fermi level in the static crystal's bands, which is crude at 10²¹ per cm³. Phonon drag and polarons are left out, and whether the crystal can be so doped or so heated isn't calculated."], "caution": "Some of these results are doubtful; see the notes after them.", "structure": {"cell": {"a": 3.837, "c": 22.207}, "sites": [["Sn", "1a", 0, 0, 0], ["As", "2d", "1/3", "2/3", 0.1644], ["As", "2d", "1/3", "2/3", 0.4222], ["Se", "1b", 0, 0, 0.5], ["Se", "2c", 0, 0, 0.2275], ["Se", "2d", "1/3", "2/3", 0.6422], ["Se", "2d", "1/3", "2/3", 0.9148]], "relaxed_in": "r²SCAN+rVV10", "starting_structure": "a calculated one from the Alexandria database"}, "values": {"net_doping_per_cm3": [1e+18, 1e+19, 1e+20, 1e+21], "seebeck_coefficient_microvolt_per_K": {"300 K": [-323, -139, -51, -69], "600 K": [-115, -193, -108, -103], "900 K": [-64, -116, -176, -124]}, "seebeck_coefficient_with_scattering_by_density_of_states_microvolt_per_K": {"300 K": [-276, -106, 36, -40], "600 K": [-236, -156, 2, -35], "900 K": [-156, -142, -41, -28]}, "seebeck_coefficient_by_axis_microvolt_per_K": {"a": {"300 K": [-326, -140, -49, -64], "600 K": [-144, -197, -104, -97], "900 K": [-93, -135, -170, -118]}, "c": {"300 K": [-234, -43, -134, null], "600 K": [390, 4, -259, null], "900 K": [253, null, null, null]}}, "conductivity_over_relaxation_time_1e18_per_ohm_m_s": {"300 K": [0.12, 1.0, 4.7, 39], "600 K": [0.38, 0.85, 4.6, 38], "900 K": [1.3, 1.5, 4.5, 36]}, "conductivity_over_relaxation_time_by_axis_1e18_per_ohm_m_s": {"a": {"300 K": [0.17, 1.5, 6.9, 52], "600 K": [0.53, 1.3, 6.8, 50], "900 K": [1.8, 2.1, 6.4, 47]}, "c": {"300 K": [0.01, 0.05, 0.27, null], "600 K": [0.061, 0.051, 0.33, null], "900 K": [0.33, 0.29, null, null]}}, "undoped_seebeck_coefficient_microvolt_per_K": {"300 K": -180, "600 K": -76, "900 K": -57}, "undoped_seebeck_coefficient_with_scattering_by_density_of_states_microvolt_per_K": {"300 K": -495, "600 K": -244, "900 K": -157}, "undoped_seebeck_coefficient_by_axis_microvolt_per_K": {"a": {"300 K": -202, "600 K": -111, "900 K": -87}, "c": {"300 K": 250, "600 K": 425, "900 K": 261}}, "undoped_conductivity_over_relaxation_time_1e18_per_ohm_m_s": {"300 K": 0.0092, "600 K": 0.35, "900 K": 1.3}, "undoped_conductivity_over_relaxation_time_by_axis_1e18_per_ohm_m_s": {"a": {"300 K": 0.013, "600 K": 0.49, "900 K": 1.8}, "c": {"300 K": 0.0013, "600 K": 0.067, "900 K": 0.34}}, "undoped_carriers_of_each_sign_per_cm3": {"300 K": 5.7e+16, "600 K": 3e+18, "900 K": 1.6e+19}, "fermi_level_above_the_conduction_band_bottom_eV": {"300 K": [-0.03, 0.04, 0.21, 0.5], "600 K": [-0.06, 0.0, 0.18, 0.48], "900 K": [-0.04, -0.01, 0.14, 0.45]}, "conductivity_mass_in_electron_masses": {"300 K": [0.24, 0.27, 0.6, 0.73], "600 K": [0.34, 0.36, 0.61, 0.74], "900 K": [0.5, 0.51, 0.65, 0.79]}, "seebeck_mass_in_electron_masses": {"300 K": [0.27, 0.25, 0.37, 2.4], "600 K": [0.27, 0.27, 0.43, 1.9], "900 K": [0.41, 0.42, 0.6, 1.6]}, "highest_power_factor_over_relaxation_time_1e10_W_per_m_K2_s": {"300 K": 19, "600 K": 40, "900 K": 55}, "doping_at_that_power_factor_per_cm3": {"300 K": 9e+20, "600 K": 1e+21, "900 K": 1e+21}, "seebeck_coefficient_at_that_power_factor_microvolt_per_K": {"300 K": -74, "600 K": -103, "900 K": -124}, "with_a_coefficient_of_at_least_100_microvolt_per_K": {"highest_power_factor_over_relaxation_time_1e10_W_per_m_K2_s": {"300 K": 2.1}, "doping_at_that_power_factor_per_cm3": {"300 K": 7e+18}, "seebeck_coefficient_at_that_power_factor_microvolt_per_K": {"300 K": -168}}, "gap_of_these_bands_eV": 0.31}, "ground_state": {"method": "r²SCAN+rVV10", "program": "dft", "energy_above_hull_meV_per_atom": 66, "magnetic_order": "none"}, "notes_on_the_results": {"notes": ["The undoped crystal's own electrons and holes change the coefficient by 10 μV/K or more up to 10¹⁹ per cm³ at 600 K and up to 10¹⁹ at 900 K, and the second set's often at heavier doping and lower temperature too. Those values hang on the gap, and on giving electrons and holes the same relaxation time. r²SCAN usually makes a gap too narrow. HSE06 gives these bands a gap of 0.42 eV.", "The bands have a gap of 0.31 eV, against a gap of 0.36 eV without spin–orbit coupling.", "The sums count the calculated bands' states within 1.2 eV of the band edges, with BoltzTraP2's limit on the Fermi function's argument (fd._FD_XMAX) set to 60. For the second set, our script finds the mean squared velocity at each energy in bins of 0.005 meV, on up to eight randomly shifted k-meshes.", "BoltzTraP2 interpolated the bands from 664 k-points that symmetry leaves distinct, and misses further points near the edges by about 3 meV. The crystal's lattice planes lie up to 22.2 Å apart, so each k-point near a band edge was put on a line of 16 across the zone, at right angles to those planes. As a check, the sums were repeated with lines of half as many, and with a Fourier series that is smoother from one line to the next, each time with other random shifts. That changes the given tables of Seebeck coefficients and conductivities by 4% or less, with a coefficient's size taken as at least 86 μV/K and at most 500. Any that it changes by over 5%, or doesn't give, is null, as is an axis's coefficient wherever its conductivity is. So is any mass or power factor that rests on one, or itself changes by over 10%, or whose best doping isn't settled.", "The values without an axis are for grains of all orientations side by side. It can conduct under 5% as well along c as it does at best, so the coefficient there is of little use, and a few carriers of the other sign can set it.", "The highest power factor is sought among the dopings of 10¹⁷ to 10²¹ per cm³ that give the coefficient the carriers' own sign, and leave the Fermi level within 0.5 eV of the gap. At 600 and 900 K it is still rising at one of those limits. At 300 K its coefficient is under 100 μV/K in size, so the carriers' own conduction of heat would leave a poor thermoelectric.", "The remaining notes are on the crystal's structure and ground state.", "In r²SCAN+rVV10, a gap as narrow as this crystal's is often half the real one, or less."]}, "run_times": {"this_property": ["r²SCAN single point, 2 runs (12 atoms): 9 s (36 k-points) and 17 s (200 k-points) on 4 vCPUs (AMD EPYC).", "r²SCAN single point with band energies (12 atoms, 144 k-points, bands at 61 k-points): 9 s on 16 vCPUs (AMD EPYC).", "r²SCAN single point with band energies, 4 runs (12 atoms, 144 k-points): from 13 s (bands at 15 k-points) to 16 s (bands at 11 k-points) on 4 vCPUs (AMD EPYC), summing to 57 s.", "r²SCAN+SOC single point with band energies, 3 runs (12 atoms, 144 k-points): from 28 s (bands at 28 k-points) to 89 s (bands at 101 k-points) on 16 vCPUs (Intel Xeon), summing to 3.1 min.", "r²SCAN+SOC single point with band energies, 3 runs (12 atoms, 144 k-points): from 79 s to 2.1 min (both of those: bands at 168 k-points) on 16 vCPUs (Intel Xeon), summing to 5.5 min.", "BoltzTraP2, band interpolation and Boltzmann transport, 3 runs (12 atoms, 12 bands): from 13 s (336 irreducible k-points) to 50 s (664 irreducible k-points) on 4 vCPUs (AMD EPYC), summing to 1.7 min.", "Together these used 2.5 vCPU-hours."]}}